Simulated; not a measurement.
{"step": "H2* → 2 H*", "face": "MnP-type RhSi(011)", "about": "Part of a network of reactions for the thermal atomic layer deposition of RhSi on itself. The slab was cut from the crystal at rev-vdW-DF2's lattice (a = 5.570, b = 3.107, c = 6.393 Å), and is 7.0 Å thick, with its lowest 50% of atoms held and Si outermost. In rev-vdW-DF2 it had the lowest surface energy of 38 endings of 9 low-index faces that aren't polar, each in its smallest cell, at chemical potentials midway between those of the film's equilibria with its two neighbouring solids. In rev-vdW-DF2's tests of this slab with Cl, CO and an adatom, a finer k-mesh than the energies' moved an energy of adsorption by up to 0.02 eV (1.2%), and more held layers by 0.05 eV (3.8%), where the percentages are of those energies' mean size. The film is taken to be this form of the crystal, though it may grow in another, or be amorphous.", "method": "Plane-wave PAW DFT in our DFT code. rev-vdW-DF2 made the structures and vibrations, from starts that learned potentials proposed, and r²SCAN+rVV10, optB88-vdW and RPBE are single points on those structures. optB88-vdW is close kin to rev-vdW-DF2, so their agreement shows little, and RPBE has no dispersion, so it binds large fragments too weakly. A star marks what is adsorbed. Each fragment is alone in its cell on a clean face, where a film that grows is crowded and rough. Energies are electronic, with no zero-point energy unless they say so. The slab is Rh48Si48, with its lowest 48 atoms held, in a cell of 1.58 nm² by 22.5 Å, with a dipole correction. Its k-mesh is 2×2 shifted for structures and 2×2 shifted for energies, which are extrapolated from a Gaussian smearing of 0.2 eV. Each energy had a search for lower electronic states. rev-vdW-DF2's also tested for a magnet, and the other methods have spin only where it found one. Wavenumbers are with the slab held still, so by the reduced mass the stretch of a bond to one of its atoms is too low, by up to about half where that atom is much the lighter. Reactants and products are each at their lowest found, and apart, from runs that aren't among those timed here. For a metal complex that any cycle doses, a whole silane, H2, O2, O3 and N2O, that is only among the forms in which it lands from the gas. Free molecules and solids were relaxed in rev-vdW-DF2 too, in cells and meshes of their own, and each method has one cutoff for them and the slab. Atoms count as bonded within 1.22 times the sum of their covalent radii plus 0.1 Å, and hollows of different stacking aren't told apart.", "search": "The learned potential PET-MAD began 18 scans and 40 guesses with the bonds half made, and refined the lowest, which it also tried at 24 other places. Another learned potential climbed from 32 copies of the lowest tops. DFT tried 2 of the lowest paths, and a lower one may exist. Moves between sites and conformers are taken to be faster than the step. One calculator jumped between all these structures, which is the likely cause of any warning on its trajectory's energy.", "known_errors": ["Against 15 barriers of small molecules on Ru, Rh, Ir and NiAl, derived from measurements (three are those of functionals that match molecular beams, one of them RPBE), the mean absolute error was 0.41 eV (46% of the mean size) in rev-vdW-DF2, 0.50 (55%) in r²SCAN+rVV10, 0.35 (39%) in optB88-vdW and 0.16 (18%) in RPBE. On average rev-vdW-DF2 put the 7 from the gas 0.56 eV (77%) too low, the 5 splittings on the surface 0.29 eV (31%) too low and the 3 recombinations 0.28 eV (22%) too high. In rev-vdW-DF2, 29 differences between them of over 0.2 eV (0.87 on average) were 58% off, and 86% had the right sign. So rev-vdW-DF2 missed our pass mark (0.2 eV and 25%, with differences under 50% off and 85% right in sign). RPBE met it. Trends between faces are barely tested. No measured case had a halogen, a precursor or a large ligand, or was on Mo or a silicide.", "A random 162 steps were searched again on PET-MAD alone, about three times as hard and from another seed. In rev-vdW-DF2 its top was over 0.1 eV lower (about 14% of a typical barrier) in 24, and that much higher in 11. Only 10 of the lower ones were converged saddles that lead to the products, and those were at most 0.5 eV lower.", "As a test of the program alone, VASP made r²SCAN+rVV10 single points on the same structures for 1099 steps of smaller fragments without spin. Its barriers differed from our DFT code's by a mean 0.004 eV (0.6% of their mean size), and by at most 0.03."], "outcome": "The top is a saddle that was converged on DFT's forces, with a negative curvature along its mode. DFT relaxations from its two sides gave the structures before and after it. Those could stop at 0.05 eV/Å, so either may be a shelf and no true minimum. It's the highest point of a path of several stages, not all of which DFT followed.", "top_above_the_reactants_eV": {"rev-vdW-DF2": 0.21, "r²SCAN+rVV10": 0.15, "optB88-vdW": 0.32, "RPBE": 0.39, "range": "0.24 eV, 90% of their mean size (0.17 eV without RPBE)"}, "top_above_the_free_molecule_eV": {"rev-vdW-DF2": 0.16, "r²SCAN+rVV10": 0.09, "optB88-vdW": 0.25, "RPBE": 0.4, "range": "0.31 eV, 138% of their mean size (0.16 eV without RPBE)", "signs": "agree"}, "reaction_energy_eV": {"rev-vdW-DF2": -0.52, "r²SCAN+rVV10": -0.69, "optB88-vdW": -0.55, "RPBE": -0.46, "range": "0.23 eV, 41% of their mean size (0.17 eV without RPBE)", "signs": "agree"}, "rates": {"about": "By transition-state theory, at kT/h over the highest in free energy of the top and the two sides, with no tunnelling, diffusion or count of equivalent paths. Where two fragments meet, a constant is per site, and is to be multiplied by both coverages. The adsorbate's atoms vibrate harmonically on a rigid slab, with imaginary modes and those under 50 cm⁻¹ raised to that, which understates the entropy of what is loosely bound.", "°C": [200, 300, 400], "forward": {"rev-vdW-DF2_zero_point_change_to_the_top_eV": -0.02, "rev-vdW-DF2_prefactor_over_the_top_at_300_°C_per_s": "3.2e+10", "log10_rate_constant_per_s": {"rev-vdW-DF2": [8.6, 8.8, 9.0], "r²SCAN+rVV10": [9.3, 9.4, 9.5], "optB88-vdW": [7.4, 7.9, 8.1], "RPBE": [6.7, 7.3, 7.7], "range": [2.6, 2.1, 1.8], "range_without_RPBE": [1.9, 1.5, 1.4]}}, "backward": {"rev-vdW-DF2_zero_point_change_to_the_top_eV": -0.11, "rev-vdW-DF2_prefactor_over_the_top_at_300_°C_per_s": "1.4e+13", "log10_rate_constant_per_s": {"rev-vdW-DF2": [6.4, 7.7, 8.5], "r²SCAN+rVV10": [5.3, 6.7, 7.7], "optB88-vdW": [4.9, 6.4, 7.5], "RPBE": [5.3, 6.7, 7.7], "range": [1.5, 1.3, 1.0], "range_without_RPBE": [1.5, 1.3, 1.0]}}, "from_the_gas": {"about": "Of an ideal gas that is trapped at every collision, and then either leaves or takes this step, on 15 sites a nm².", "collisions_per_site_and_s_at_10_Pa": [57000.0, 52000.0, 48000.0], "log10_chance_per_collision": {"rev-vdW-DF2": [-3.1, -2.9, -2.6], "r²SCAN+rVV10": [-2.4, -2.3, -2.1], "optB88-vdW": [-4.1, -3.7, -3.3], "RPBE": [-5.7, -5.0, -4.4], "range": [3.3, 2.7, 2.3], "range_without_RPBE": [1.7, 1.4, 1.2]}}}, "in_rev-vdW-DF2": {"apart": {"H2*": "no bond to the slab", "H*": "H to 1 Si"}, "along_the_path": {"before": {"eV_against_the_top_on_the_structures_mesh": -0.22, "parting_H1–H2_Å": 0.82, "bonded": "H to 1 Rh (×2)"}, "top": {"eV_against_the_top_on_the_structures_mesh": 0.0, "parting_H1–H2_Å": 1.3, "bonded": "H to 1 Rh; H to 2 Rh"}, "after": {"eV_against_the_top_on_the_structures_mesh": -0.14, "parting_H1–H2_Å": 2.34, "bonded": "H to 1 Rh and 1 Si; H to 2 Rh"}}, "at_the_top": {"bonds_to_the_slab_Å": {"H1–Rh(s)": [1.64], "H2–Rh(s)": [1.71, 2.0]}, "bader_charge_e": -0.09, "bader_charges_e": {"H1": -0.06, "H2": -0.03}, "work_function_eV": {"clean": 4.84, "with_it": 4.81}, "d_band_centre_of_the_bonded_atoms_when_clean_eV": -2.06, "largest_move_of_a_slab_atom_Å": 0.24, "wavenumbers_cm-1": "751i 307 442 543 1455 1777", "structure_Å": "H1 0.00 0.00 1.28; H2 1.13 -0.23 0.69; Rh(s) -0.09 0.45 -0.30; Rh(s) 2.53 -0.58 -0.70"}}, "run_times": ["a search for a fragment's poses with the learned potential PET-MAD (98 atoms): 205 s on 16 vCPUs (AMD EPYC).", "a search for a step's saddles with the learned potential PET-MAD (98 atoms): 1,794 s on 16 vCPUs (AMD EPYC).", "rev-vdW-DF2 search for a saddle and its ends in our DFT code, with the learned potential PET-MAD choosing the steps, 2 runs (98 atoms): 473 to 976 s each on 16 vCPUs (AMD EPYC).", "rev-vdW-DF2 relaxation of a slab in our DFT code (96 atoms): 34 s on 16 vCPUs (AMD EPYC).", "rev-vdW-DF2 single point on a slab in our DFT code, with a search for lower electronic states, 3 runs (96 to 98 atoms): 20 to 238 s each on 16 vCPUs (AMD EPYC).", "r²SCAN+rVV10 single point on a slab in our DFT code, with a search for lower electronic states, 2 runs (96 to 98 atoms): 98 to 105 s each on 16 vCPUs (AMD EPYC).", "optB88-vdW single point on a slab in our DFT code, with a search for lower electronic states, 2 runs (96 to 98 atoms): 28 to 34 s each on 16 vCPUs (AMD EPYC).", "RPBE single point on a slab in our DFT code, with a search for lower electronic states, 2 runs (96 to 98 atoms): 19 to 35 s each on 16 vCPUs (AMD EPYC).", "searches for saddles and their ends with a learned potential, and not DFT (98 atoms): 19 s on one shared H100.", "rev-vdW-DF2 force constants of an adsorbate by finite differences in our DFT code (98 atoms): 163 s on 16 vCPUs (AMD EPYC)."]}